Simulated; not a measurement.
{"formula": "Lu7YO12", "space_group": "I2_12_12_1", "property": "relaxed structure and formation energy", "method": {"name": "r²SCAN", "program": "dft", "known_error": "On oxides and halides in our tests, it missed measured formation enthalpies by 0.07 eV per atom and volumes by 1% on average. Its competing phases and elements may have used any of our builds. Put on one zero, their energies agreed within 0.13 meV per atom in nine of ten, but about one magnetic run in fifty ended in another state."}, "notes": ["A learned potential took the relaxation's first steps, and DFT finished it. No distortion of lower symmetry was looked for, except any that an order of spins or orbitals brings, so the crystal may be unstable against one.", "The hull is built from a list of measured and predicted phases of these elements, in the same method. Most of those were relaxed by a learned potential and then loosely by DFT, which in a few left the potential's cell as it was.", "In our tests the cohesive energies of 22 transition metals missed by 0.4 eV per atom on average, and a compound carries its elements' errors in proportion.", "A label such as Lu1 counts that element's sites, in the structure's order.", "The formation energy is relative to hcp Lu (ferromagnetic in r²SCAN, unlike the real metal; the moments lower that metal by about 25 meV per Lu atom), hcp Y (ferromagnetic in r²SCAN, unlike the real metal; the moments lower that metal by about 40 meV per Y atom) and O₂ molecules.", "Our list of phases has no other structure of this formula, so none was compared.", "The gap in r²SCAN is typically 20 to 30% too narrow, by our tests."], "structure": {"cell": {"a": 10.386, "b": 10.392, "c": 10.393}, "sites": [["Lu", "4a", 0.2159, 0, 0.25], ["Lu", "4a", 0.718, 0, 0.25], ["Lu", "4b", 0.25, 0.2831, 0], ["Lu", "4b", 0.25, 0.7843, 0], ["Lu", "4c", 0, 0.25, 0.2169], ["Lu", "8d", 0.0008, 0.4998, 0.4985], ["Y", "4c", 0, 0.25, 0.7176], ["O", "8d", 0.0972, 0.1418, 0.3698], ["O", "8d", 0.0993, 0.3604, 0.8722], ["O", "8d", 0.1296, 0.4019, 0.1426], ["O", "8d", 0.1312, 0.0945, 0.6393], ["O", "8d", 0.1413, 0.1302, 0.0976], ["O", "8d", 0.1431, 0.3704, 0.5971]], "relaxed_in": "r²SCAN", "before_relaxation": {"source": "a guess, made by putting other elements into another crystal's structure, and relaxing or resizing it with learned potentials", "space_group": "I2_12_12_1", "cell": {"a": 10.366, "b": 10.367, "c": 10.376}, "sites": [["Lu", "4a", 0.216, 0, 0.25], ["Lu", "4a", 0.7181, 0, 0.25], ["Lu", "4b", 0.25, 0.2824, 0], ["Lu", "4b", 0.25, 0.7842, 0], ["Lu", "4c", 0, 0.25, 0.2172], ["Lu", "8d", 0.0011, 0.4998, 0.498], ["Y", "4c", 0, 0.25, 0.7175], ["O", "8d", 0.0972, 0.142, 0.3694], ["O", "8d", 0.0995, 0.3602, 0.8726], ["O", "8d", 0.1299, 0.4018, 0.1431], ["O", "8d", 0.1314, 0.0941, 0.6389], ["O", "8d", 0.1413, 0.13, 0.0976], ["O", "8d", 0.1435, 0.3703, 0.5973]]}}, "values": {"formation_energy_eV_per_atom": -3.86, "energy_above_hull_meV_per_atom": 2, "cohesive_energy_eV_per_atom": 7.29, "band_gap_eV": 4.12, "gap_is_direct": true, "least_direct_gap_eV": 4.12, "density_g_per_cm3": 8.92, "volume_Å3_per_atom": 14.02, "magnetic_order": "none", "dimensions_of_bonding": 3, "is_polar": false, "nearest_neighbours_Å": {"Lu–O": 2.19, "Y–O": 2.23}, "neighbours": {"Lu1, Lu2, Lu3, Lu4, Lu5 and Lu6": "6 O at 2.19 to 2.30 Å", "Y": "6 O (2 at 2.23, 2 at 2.27 and 2 at 2.31 Å)", "O1, O3 and O5": "4 Lu at 2.19 to 2.30 Å", "O2, O4 and O6": "3 Lu at 2.19 to 2.29 Å and 1 Y at 2.23 to 2.31 Å"}, "shortest_distances_of_other_pairs_Å": {"Lu–Lu": 3.43, "Lu–Y": 3.45}, "lowest_mixture_of_other_formulas": [{"formula": "Lu2O3", "space_group": "Ia-3", "share_of_atoms": 0.875, "formation_energy_eV_per_atom": -3.86, "structure_is_from": "the Materials Project"}, {"formula": "Y2O3", "space_group": "Ia-3", "share_of_atoms": 0.125, "formation_energy_eV_per_atom": -3.871, "structure_is_from": "the Materials Project"}], "energy_above_that_mixture_meV_per_atom": 2}, "notes_on_the_results": {"notes": ["Through its 6 O, each Lu shares edges with 4 to 6 Lu and 0 to 2 Y, and corners with 4 to 6 Lu (Lu–O–Lu 124 to 126°) and 0 to 2 Y. Through its 6 O, Y shares edges with 6 Lu, and corners with 6 Lu.", "The relaxed crystal is itself among the listed phases, one built by analogy with a form of DyY₇O₁₂.", "No moments survive from a start with parallel spins.", "The band gap is direct, at Γ."]}, "run_times": {"relaxation_and_ground_state": ["The learned potential PET-MAD, first guess at the structure, which DFT may not use (40 atoms): 12 s on 4 vCPUs (Intel Xeon).", "r²SCAN single point, 2 runs (40 atoms): 30 s (72 k-points) and 32 s (3×3×3 k-mesh, spin-polarised) on 16 vCPUs (AMD EPYC).", "r²SCAN relaxation (40 atoms, 3×3×3 k-mesh, 5 steps): 31 s on 16 vCPUs (AMD EPYC).", "r²SCAN single point with band energies, 2 runs (40 atoms, 3×3×3 k-mesh): 18 s (bands at 4 k-points) and 41 s (bands at 37 k-points) on 16 vCPUs (AMD EPYC).", "Together these used 41 vCPU-minutes."]}}